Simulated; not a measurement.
{"formula": "Cs2PtCl4F2", "space_group": "I4/mmm", "property": "refractive index and optical absorption", "method": {"name": "r²SCAN+rVV10 by independent particles, moved to HSE06's gap, without excitons, local fields, phonons or spin–orbit coupling", "program": "dft", "known_error": "In our tests on 54 crystals with direct gaps over 1.2 eV, it missed the refractive index measured below the gap by 3% on average, while Abbe numbers were about a quarter too high, and absorption near the edge was often only half the measured."}, "notes": ["If p, d or f levels of Pt form a band edge, spin–orbit coupling mixes them, which can brighten a weak or forbidden transition, though not one that parity forbids, and can shrink the spread between polarisations.", "If this gap lies between the filled and the empty d levels of Pt, excitations within that shell can absorb light far below it.", "The onsets share the error of HSE06's gap. We have no test on such crystals, and in our tests on nine compounds of Pd, Pt or Ir without moments, none an oxide, fluoride or chloride, HSE06 missed the measured gap by 0.3 eV on average, either way.", "Coordinates of k are in the reciprocal axes of the conventional cell.", "The remaining notes are on the crystal's structure and ground state.", "In our tests on compounds of Rh, Ir, Pd, Pt or Au with oxygen or a halogen, the gap in r²SCAN+rVV10 was typically 30 to 50% narrower than HSE06's, which may itself be too wide.", "With spin–orbit coupling a gap in r²SCAN+rVV10 is usually too narrow, so it needn't be nearer the real one than the gap without."], "caution": "Some of these results are doubtful; see the notes after them.", "values": {"refractive_index_at_long_wavelengths": 1.8, "electronic_permittivity": 3.25, "refractive_index_at_589_nm": 1.85, "refractive_index_at_589_nm_by_polarisation": {"across c": 1.91, "along c": 1.71}, "birefringence_at_long_wavelengths": 0.166, "birefringence_at_589_nm": 0.201, "abbe_number": 23, "onset_of_direct_absorption_at_1_per_μm_eV": 4.1, "onset_above_band_gap_eV": 0.9, "onset_of_direct_absorption_at_10_per_μm_eV": 4.29, "direct_absorption_at_589_nm_per_μm": 0, "efficiency_of_an_ideal_solar_cell_0.5_μm_thick_by_direct_absorption_percent": 0.5}, "structure": {"cell": {"a": 6.783, "c": 10.389}, "sites": [["Cs", "4d", 0, 0.5, 0.25], ["Pt", "2a", 0, 0, 0], ["Cl", "8h", 0.2419, 0.2419, 0], ["F", "4e", 0, 0, 0.1893]], "relaxed_in": "r²SCAN+rVV10", "starting_structure": "a calculated one, made by putting other elements into a structure from the Materials Project or the Crystallography Open Database and relaxing it with the learned potential PET-OMat"}, "ground_state": {"method": "r²SCAN+rVV10", "program": "dft", "energy_above_hull_meV_per_atom": 36, "magnetic_order": "none"}, "notes_on_the_results": {"notes": ["Every transition is moved up by 1.13 eV, which makes the least direct gap 3.20 eV, as in HSE06. That is also its band gap.", "The transition across r²SCAN+rVV10's least direct gap, at the zone-boundary point k = (0.5, 0.5, 0), is forbidden or nearly so: its Kane energy 2|p|²/m is under 0.01 eV. The first transition at that point whose mean Kane energy is 1 eV or more lies 1.92 eV higher.", "Direct absorption that is under 1 per μm, but can still matter in a thick piece, begins at the least direct gap of 3.20 eV.", "Some polarisation reaches 1 per μm at 3.95 eV, and at 4.30 eV all of them do, a spread of 0.34 eV. By axis, it is first reached at 3.95 eV across c and 4.30 eV along c.", "Up to 10 eV, the mean ε₂, smoothed by 0.1 eV, has peaks of 2.8 at 5.3 eV, 2.9 at 7.3 eV and 3.0 at 7.6 eV.", "Sunlight (AM1.5G) offers 1.1 mA/cm² above the band gap of 3.20 eV, of which a film 500 nm thick on a mirror, with no reflection at its front, absorbs 0.2. With only the radiative loss of a perfect absorber with that gap, a film's efficiency would be 0.5%.", "Spin–orbit coupling, which is left out, narrows the least direct gap by 0.07 eV, and may move the onsets by as much."]}, "run_times": {"this_property": ["HSE06 single point with band energies (9 atoms, 75 k-points, bands at 4 k-points): 21 s on 16 vCPUs (Intel Xeon).", "r²SCAN+rVV10 single point with independent-particle optics (9 atoms, 75 k-points, 88 bands, k·p interpolation between the k-points): 32 s on 4 vCPUs (Intel Xeon).", "r²SCAN+rVV10 single point with independent-particle optics (9 atoms, 75 k-points, 1 k-point for the optics, 22 empty bands): 28 s on 4 vCPUs (Intel Xeon).", "Together these used 9.6 vCPU-minutes."]}}